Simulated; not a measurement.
{"formula": "MgZnTi2O6", "space_group": "R3", "property": "electric field gradients and quadrupole couplings", "method": {"name": "r²SCAN", "program": "dft", "known_error": "In our tests on 74 crystals, 83 quadrupole couplings of various elements lay typically 10% from the measured ones, and within 25% four times in five, though small ones can be far off."}, "notes": ["The gradients are for atoms at rest. Vzz is the tensor's principal value of largest size. A coupling is the size of eQVzz/h, for the isotope's tabulated quadrupole moment Q (Stone, IAEA, INDC(NDS)-0833, 2021). A site's number counts its element's sites in the structure's order.", "The remaining notes are on the crystal's structure and ground state.", "In a wide-gap oxide of Ti, V, Nb, Ta, Mo or W, the gap in r²SCAN is typically 0 to 15% below the measured edge of absorption, by our tests."], "structure": {"cell": {"a": 5.06, "c": 13.89}, "sites": [["Mg", "3a", 0, 0, 0], ["Zn", "3a", 0, 0, 0.2847], ["Ti", "3a", 0, 0, 0.4995], ["Ti", "3a", 0, 0, 0.7895], ["O", "9b", 0.0167, 0.6482, 0.0669], ["O", "9b", 0.0399, 0.3506, 0.5592]], "relaxed_in": "r²SCAN", "starting_structure": "a calculated one from the Materials Project"}, "values": {"sites": {"Mg": {"Vzz_1e21_V_per_m2": 0.27, "asymmetry": 0.0, "isotope": "25Mg", "quadrupole_coupling_size_MHz": 1.32, "highest_NQR_line_MHz": 0.395}, "Zn": {"Vzz_1e21_V_per_m2": 2.33, "asymmetry": 0.0, "Vzz_axis": "along c", "isotope": "67Zn", "quadrupole_coupling_size_MHz": 6.87, "highest_NQR_line_MHz": 2.06}, "Ti1": {"Vzz_1e21_V_per_m2": 2.46, "asymmetry": 0.0, "isotope": "49Ti", "quadrupole_coupling_size_MHz": 14.7, "highest_NQR_line_MHz": 3.14}, "Ti2": {"Vzz_1e21_V_per_m2": 3.34, "asymmetry": 0.0, "isotope": "49Ti", "quadrupole_coupling_size_MHz": 20.0, "highest_NQR_line_MHz": 4.28}, "O1": {"Vzz_1e21_V_per_m2": -2.18, "asymmetry": 0.42, "isotope": "17O", "quadrupole_coupling_size_MHz": 1.35, "highest_NQR_line_MHz": 0.392}, "O2": {"Vzz_1e21_V_per_m2": 3.47, "asymmetry": 0.51, "isotope": "17O", "quadrupole_coupling_size_MHz": 2.15, "highest_NQR_line_MHz": 0.617}}}, "ground_state": {"method": "r²SCAN", "program": "dft", "energy_above_hull_meV_per_atom": 4, "magnetic_order": "none"}, "run_times": {"this_property": ["r²SCAN single point with electric field gradients (10 atoms, 432 k-points): 19 s on 4 vCPUs (AMD EPYC)."]}}